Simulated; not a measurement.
{"formula": "NaCrSi2O6", "space_group": "C2/c", "property": "the elastic constants, and the bulk, shear and Young's moduli", "method": {"name": "small strains, starting from the crystal as relaxed in rev-vdW-DF2", "program": "VASP 6.6.1", "run_in": "rev-vdW-DF2", "as_run": ["VASP strained the relaxed crystal, in rev-vdW-DF2."], "in_general": "The cell is strained slightly along each independent direction, its atoms are relaxed, and the elastic constants are read from the stresses, in the ground state's own method and magnetic order. The moduli are Hill's means for a dense polycrystal at 0 K. They say how a perfect crystal gives at first, and nothing of when it yields or breaks. Our DFT code, VASP or ABINIT gives the forces and stresses, and our own scripts fit the constants to them. Outside our DFT code they also relax the atoms, and they correct VASP's stress for its cutoff."}, "notes": ["VASP strained the relaxed crystal, in rev-vdW-DF2."], "structure": {"cell": {"a": 9.639, "b": 8.717, "c": 5.287, "beta": 107.35}, "sites": [["Na", "4e", 0, 0.1992, 0.25], ["Cr", "4e", 0, 0.5914, 0.25], ["Si", "8f", 0.2075, 0.0925, 0.7677], ["O", "8f", 0.1135, 0.4192, 0.1367], ["O", "8f", 0.1394, 0.261, 0.6934], ["O", "8f", 0.1456, 0.0118, 0.9945]], "relaxed_in": "rev-vdW-DF2", "starting_structure": "a measured one from the Crystallography Open Database"}, "values": {"bulk_modulus_in_GPa": 121, "shear_modulus_in_GPa": 72, "Young's_modulus_in_GPa": 181}, "notes_on_the_results": {"notes": ["Elastic constants in GPa (atoms relaxed under strains of about 1%, x along a and y in the plane of a and b): C₁₁ = 221, C₁₂ = 88.5, C₁₃ = 57.3, C₂₂ = 204, C₂₃ = 60.4, C₃₃ = 273, C₄₄ = 66.4, C₅₅ = 50.3, C₆₆ = 96.0, C₁₅ = 15.8, C₂₅ = 11.0, C₃₅ = 15.7, C₄₆ = −1.7.", "A polycrystal, by Hill's mean: bulk modulus 121 GPa, shear modulus 72.3 GPa, Young's modulus 181 GPa, Poisson's ratio 0.25."]}, "run_times": {"this_calculation": ["The learned potential PET-OMat, finite-difference Hessian to precondition DFT's relaxation, 9 runs (20 atoms): 9 to 12 s each on 4 vCPUs (AMD EPYC), summing to 94 s.", "VASP, rev-vdW-DF2 relaxation in a fixed cell for the elastic constants, 9 runs (20 atoms, 90 k-points, spin-polarised): from 6.0 min (3 steps) to 10 min (4 steps) on 32 vCPUs (AMD EPYC), summing to 70 min.", "Together these used 37 vCPU-hours."]}}